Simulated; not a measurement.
{"formula": "Cu3NbSe4", "space_group": "P-43m", "property": "Seebeck coefficient against doping and temperature", "of": {"carriers": "electrons"}, "method": {"name": "Boltzmann equation at a constant relaxation time, on r²SCAN's bands with spin–orbit coupling", "program": "The DFT code and BoltzTraP2 26.3.1"}, "notes": ["BoltzTraP2 interpolated the bands from 74 k-points that symmetry leaves distinct, and misses further points near the edges by about 1 meV.", "Each mass is that of one parabolic band with as many electrons and the same conductivity or Seebeck coefficient.", "While one sign of carrier conducts, the coefficient depends on how the relaxation time changes with energy, and not on its length. The second set of values has scattering in proportion to the density of states, which in doped crystals missed measurements by more, nearly always falling short, and sometimes had the wrong sign.", "The highest power factor is sought among the dopings of 10¹⁷ to 10²¹ per cm³ that give the coefficient the carriers' own sign, and leave the Fermi level within 0.5 eV of the gap.", "Doping only moves the Fermi level in the static crystal's bands, which is crude at 10²¹ per cm³. Phonon drag and polarons are left out, and whether the crystal can be so doped or so heated isn't calculated.", "The remaining notes are on the crystal's structure and ground state.", "r²SCAN puts Cu's and Ag's filled d levels too high, so such a compound's gap is typically 0.6 to 1.1 eV too narrow, and can close."], "caution": "Some of these results are doubtful; see the notes after them.", "structure": {"cell": {"a": 5.663}, "sites": [["Cu", "3c", 0, 0.5, 0.5], ["Nb", "1b", 0.5, 0.5, 0.5], ["Se", "4e", 0.2505, 0.2505, 0.2505]], "relaxed_in": "r²SCAN", "starting_structure": "a calculated one from the Materials Project"}, "values": {"net_doping_per_cm3": [1e+18, 1e+19, 1e+20, 1e+21], "seebeck_coefficient_microvolt_per_K": {"300 K": [-608, -410, -219, -73], "600 K": [-695, -497, -301, -120], "900 K": [-738, -541, -344, -153]}, "seebeck_coefficient_with_scattering_by_density_of_states_microvolt_per_K": {"300 K": [-558, -360, -173, -44], "600 K": [-645, -447, -252, -78], "900 K": [-688, -492, -295, -106]}, "conductivity_over_relaxation_time_1e18_per_ohm_m_s": {"300 K": [0.025, 0.25, 2.5, 23], "600 K": [0.023, 0.23, 2.3, 21], "900 K": [0.02, 0.2, 2.0, 18]}, "undoped_seebeck_coefficient_microvolt_per_K": {"900 K": 70}, "undoped_seebeck_coefficient_with_scattering_by_density_of_states_microvolt_per_K": {"900 K": 205}, "undoped_conductivity_over_relaxation_time_1e18_per_ohm_m_s": {"900 K": 0.0011}, "undoped_carriers_of_each_sign_per_cm3": {"900 K": 2.6e+16}, "fermi_level_above_the_conduction_band_bottom_eV": {"300 K": [-0.12, -0.06, 0.01, 0.14], "600 K": [-0.29, -0.17, -0.05, 0.12], "900 K": [-0.49, -0.31, -0.13, 0.08]}, "conductivity_mass_in_electron_masses": {"300 K": [1.1, 1.1, 1.1, 1.2], "600 K": [1.2, 1.2, 1.2, 1.3], "900 K": [1.4, 1.4, 1.4, 1.6]}, "seebeck_mass_in_electron_masses": {"300 K": [2.4, 2.4, 2.4, 2.5], "600 K": [2.4, 2.4, 2.4, 2.2], "900 K": [2.2, 2.2, 2.2, 2.1]}, "highest_power_factor_over_relaxation_time_1e10_W_per_m_K2_s": {"300 K": 14, "600 K": 33, "900 K": 42}, "doping_at_that_power_factor_per_cm3": {"300 K": 3e+20, "600 K": 6e+20, "900 K": 7e+20}, "seebeck_coefficient_at_that_power_factor_microvolt_per_K": {"300 K": -135, "600 K": -159, "900 K": -178}, "gap_of_these_bands_eV": 1.52}, "ground_state": {"method": "r²SCAN", "program": "dft", "energy_above_hull_meV_per_atom": 0, "magnetic_order": "none"}, "notes_on_the_results": {"notes": ["The bands have a gap of 1.52 eV, against a gap of 1.54 eV without spin–orbit coupling.", "Within 0.3 eV of their bottom, the conduction bands have minima at X (3 valleys). Valleys with a barrier of under 15 meV between them count as one.", "The undoped values hang on the gap, and the coefficient above all on the assumption that electrons and holes have the same relaxation time. At 900 K they hold only for a perfect crystal, since a real one's defects can outnumber so few carriers. At 300 and 600 K the gap is too wide for the sums to give them."], "on_the_method": {"known_error": "In our only tests with gaps over 1 eV in r²SCAN, on three oxides and TiCoSb, whose gaps reach 2.2 eV, it fell short of all 14 measured coefficients, typically by a third."}}, "run_times": {"this_property": ["r²SCAN+SOC single point with band energies, 2 runs (8 atoms, 54 k-points): 27 s (bands at 19 k-points) and 28 s (bands at 11 k-points) on 4 vCPUs (AMD EPYC).", "r²SCAN+SOC single point with band energies (8 atoms, 54 k-points, bands at 84 k-points): 32 s on 16 vCPUs (AMD EPYC).", "BoltzTraP2, band interpolation and Boltzmann transport (8 atoms, 20 bands, 74 irreducible k-points): 7 s on 4 vCPUs (Intel Xeon).", "BoltzTraP2, band interpolation and search for valleys (8 atoms, 20 bands, 74 irreducible k-points): 2 s on 4 vCPUs (Intel Xeon).", "Together these used 13 vCPU-minutes."]}}